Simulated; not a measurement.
{"formula": "BaPd5Bi2", "space_group": "Immm", "property": "relaxed structure and formation energy", "method": {"name": "r²SCAN", "program": "dft", "known_error": "On compounds other than oxides and halides in our tests, it missed measured formation enthalpies by 0.06 eV per atom and volumes by 1.6% on average. Its competing phases and elements may have used any of our builds. Put on one zero, their energies agreed within 0.13 meV per atom in nine of ten, but about one magnetic run in fifty ended in another state."}, "notes": ["A learned potential took the relaxation's first steps, and DFT finished it. No distortion of lower symmetry was looked for, except any that an order of spins or orbitals brings, so the crystal may be unstable against one.", "The values with spin–orbit coupling rest on a further run, with no atom moved. All the others leave it out. In our tests on four compounds of Pb, formation energies lay 0.12 eV per atom below measured enthalpies on average without the coupling, and 0.03 below with it.", "The hull is built from a list of measured and predicted phases of these elements, in the same method. Most of those were relaxed by a learned potential and then loosely by DFT, which in a few left the potential's cell as it was.", "In our tests the cohesive energies of 22 transition metals missed by 0.4 eV per atom on average, and a compound carries its elements' errors in proportion.", "Without spin–orbit coupling, which lowers free atoms of Tl, Pb, Bi and Po, the cohesive energy is too high.", "The states at the Fermi level are averaged over about 0.1 eV.", "A label such as Pd1 counts that element's sites, in the structure's order.", "The formation energy is relative to bcc Ba, fcc Pd (ferromagnetic in r²SCAN, unlike the real metal; the moments lower that metal by about 10 meV per Pd atom) and rhombohedral Bi.", "Our list of phases has no other structure of this formula, so none was compared."], "values": {"formation_energy_eV_per_atom": -0.406, "energy_above_hull_meV_per_atom": 66, "cohesive_energy_eV_per_atom": 3.79, "band_gap_eV": 0.0, "states_at_fermi_level_per_eV_per_atom": 0.48, "unenhanced_sommerfeld_coefficient_mJ_per_K2_per_mol_of_atoms": 1.14, "density_g_per_cm3": 10.26, "volume_Å3_per_atom": 22.01, "magnetic_order": "none", "formation_energy_with_spin_orbit_eV_per_atom": -0.372, "band_gap_with_spin_orbit_eV": 0.0, "states_at_fermi_level_with_spin_orbit_per_eV_per_atom": 0.53, "dimensions_of_bonding": 3, "is_polar": false, "nearest_neighbours_Å": {"Pd–Bi": 2.7, "Pd–Pd": 2.72, "Ba–Pd": 3.42}, "neighbours": {"Ba": "10 Pd (8 at 3.42 and 2 at 3.61 Å) and 4 Bi at 3.66 Å", "Pd1": "2 Bi at 2.70 Å, 8 Pd at 2.91 Å and 2 Ba at 3.61 Å", "Pd2": "4 Pd (1 at 2.72, 1 at 2.82 and 2 at 2.91 Å), 3 Bi (1 at 2.73 and 2 at 2.85 Å) and 2 Ba at 3.42 Å", "Bi": "7 Pd (1 at 2.70, 2 at 2.73 and 4 at 2.85 Å) and 2 Ba at 3.66 Å"}, "lowest_mixture_of_other_formulas": [{"formula": "Pd5Bi", "space_group": "C2/m", "share_of_atoms": 0.375, "formation_energy_eV_per_atom": -0.195, "structure_is_from": "Alexandria"}, {"formula": "BaPd3Bi", "space_group": "I4_1md", "share_of_atoms": 0.312, "formation_energy_eV_per_atom": -0.578, "structure_is_by_analogy": true}, {"formula": "BaPd2Bi2", "space_group": "P2_1/m", "share_of_atoms": 0.312, "formation_energy_eV_per_atom": -0.698, "structure_is_from": "the Materials Project"}], "energy_above_that_mixture_meV_per_atom": 66}, "structure": {"cell": {"a": 4.312, "b": 7.216, "c": 11.316}, "sites": [["Ba", "2a", 0, 0, 0], ["Pd", "2d", 0.5, 0, 0.5], ["Pd", "8l", 0, 0.1882, 0.3752], ["Bi", "4j", 0.5, 0, 0.2615]], "relaxed_in": "r²SCAN", "before_relaxation": {"source": "a calculated one from the Alexandria database", "space_group": "Immm", "cell": {"a": 4.342, "b": 7.267, "c": 11.464}, "sites": [["Ba", "2a", 0, 0, 0], ["Pd", "2d", 0.5, 0, 0.5], ["Pd", "8l", 0, 0.1895, 0.3754], ["Bi", "4j", 0.5, 0, 0.2622]]}}, "notes_on_the_results": {"notes": ["No lower state came from starting with parallel spins."]}, "run_times": {"relaxation_and_ground_state": ["The learned potential PET-MAD, first guess at the structure, which DFT may not use (8 atoms): 14 s on 4 vCPUs (AMD EPYC).", "r²SCAN single point, 5 runs (8 atoms): from 9 s (189 k-points, light settings) to 21 s (540 k-points) on 4 vCPUs (AMD EPYC), summing to 75 s.", "r²SCAN relaxation, 2 runs (8 atoms, 5 steps): 10 s (288 k-points) and 13 s (540 k-points) on 16 vCPUs (AMD EPYC).", "r²SCAN single point with band energies (8 atoms, 288 k-points, bands at 228 k-points): 13 s on 16 vCPUs (AMD EPYC).", "r²SCAN single point with density of states (8 atoms, 128 k-points, 1,024-point k-mesh for the density of states): 12 s on 16 vCPUs (AMD EPYC).", "r²SCAN+SOC single point with density of states (8 atoms, 128 k-points, 1,024-point k-mesh for the density of states): 34 s on 16 vCPUs (AMD EPYC).", "Together these used 28 vCPU-minutes."]}}